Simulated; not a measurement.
{"formula": "BiBr3", "space_group": "C2/m", "property": "spin–orbit splittings at the band edges", "method": {"name": "r²SCAN with spin–orbit coupling", "program": "dft", "known_error": "In our tests on 11 semiconductors with no atom heavier than tellurium, r²SCAN's split-off energies were typically 5% under the measured ones (in Carrier and Wei, arXiv:cond-mat/0403409), while its gaps are usually too narrow, and its spin splittings have had only one test against measurement (Sakano et al., arXiv:1205.3005)."}, "notes": ["The bands, and so the gap, were made self-consistent with spin–orbit coupling, with no atom moved.", "The crystal has an inversion, which with time reversal keeps every level twofold, so no band's spins are split.", "Coordinates of k are in the reciprocal axes of the conventional cell.", "The remaining notes are on the crystal's structure and ground state.", "Without spin–orbit coupling, the gap in r²SCAN+rVV10 of a compound of Pb, Bi or Po can be far wider than the real one, as it is in PbTe and Bi₂Te₃.", "With spin–orbit coupling a gap in r²SCAN+rVV10 is usually too narrow, so it needn't be nearer the real one than the gap without."], "values": {"r²SCAN_gap_without_the_coupling_eV": 3.06, "r²SCAN_gap_with_the_coupling_eV": 2.15, "valence_top_at": "zone-boundary point k = (0, 0, 0.5)", "conduction_bottom_at": "zone-boundary point k = (0, 0, 0.5)", "valence_spin_splitting_meV": 0, "valence_spin_splitting_coefficient_α_eV_Å": 0, "conduction_spin_splitting_meV": 0, "conduction_spin_splitting_coefficient_α_eV_Å": 0}, "structure": {"cell": {"a": 7.133, "b": 12.35, "c": 6.825, "beta": 110.19}, "sites": [["Bi", "4g", 0, 0.1664, 0], ["Br", "4i", 0.2428, 0, 0.2622], ["Br", "8j", 0.2463, 0.1697, 0.7439]], "relaxed_in": "r²SCAN+rVV10", "starting_structure": "a calculated one from the Materials Project"}, "ground_state": {"method": "r²SCAN+rVV10", "program": "dft", "energy_above_hull_meV_per_atom": 0, "magnetic_order": "none"}, "notes_on_the_results": {"notes": ["Without the coupling, the conduction edge at the zone-boundary point k = (0, 0, 0.5) has three levels within 880 meV. With it, the second pair of levels there lies 1.12 eV higher than the first, and the third 1.70 eV higher. The closest fit to one threefold level has a split-off energy of 1.23 eV. That doesn't count as a value, since levels so far apart may be unrelated, and fit by chance.", "Without the coupling, the valence edge isn't a threefold level that lies clear of the other bands, so it gets no split-off energy."]}, "run_times": {"this_property": ["r²SCAN single point, 2 runs (8 atoms): 8 s (36 k-points) and 12 s (135 k-points) on 4 vCPUs (AMD EPYC).", "r²SCAN single point with band energies, 2 runs (8 atoms, 36 k-points): 10 s (bands at 25 k-points) and 20 s (bands at 84 k-points) on 4 vCPUs (AMD EPYC).", "r²SCAN+SOC single point with band energies (8 atoms, 36 k-points, with a search for the band edges over many further k-points): 8 s on 16 vCPUs (AMD EPYC).", "Together these used 5.5 vCPU-minutes."]}}